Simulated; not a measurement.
{"series": "Wet etching by HCl, with 3 further water molecules: Si–N(SiH₃)₂, with NH₂ or OH on the centre", "what_changes": "the number of OH groups on the centre", "about": "These values are gathered from the members' own records, and the series may have further members that aren't given here. A pair of members is compared in the methods that have both. The methods disagree on it if two put it in opposite orders, each by more than any stated margin, and it's otherwise too close to tell if one is within that margin. Signs are counted likewise. A percentage is null where the mean size is within the margin. Agreement between methods doesn't show that they're right.", "quantities": [{"quantity": "the free-energy barrier at 25 °C, in kJ/mol, as the largest rise from the separate reactants, their complex or an intermediate", "methods_and_checks": ["Each cluster is a free molecule, whose name gives the bond that breaks after a dash, or as atoms 1 and 2 of its SMILES, and one step's rate isn't a film's etch rate. The functionals' values are def2-TZVPD single points by PySCF 2.15.1, in SMD water unless another continuum is named, on B3LYP-D4's structures, which a learned potential proposed, and with B3LYP-D4's vibrations. Any CCSD(T) is Psi4 1.11's DLPNO, with MP2's correction to the basis limit and ωB97M-V's solvation. The separate reactants are the cluster alone, and the etchant with its waters, each at 1 mol/L but for water, which is pure. Every method's barrier is along the path whose top is the lowest found by ωB97M-V, though it may start from a minimum beside that path, and every method's highest free energy is on that same path, which needn't be the lowest by the other methods. These calculations missed their check against measurements. ωB97M-V's barriers are 13 kJ/mol (17%) off on average for molecules in water, and order 49 of 53 clearly different pairs rightly, but its differences are about as far off as the measured ones are large. Against films' etch rates it's 27 kJ/mol (30%) off for Si, Ge and their compounds, and 44 (54%) too low for metals' oxides. It orders only 24 of 35 clear pairs of films rightly, and wrongly makes nitride faster than silica in dilute HF, and Ge slower than Si in H₂O₂.", "The etchant's parts start together, and the cost of bringing them together from a dilute bath is left out."], "members": [{"member": "Si(NH₂)₃–N(SiH₃)₂", "note": "Direct. Its zero leaves out the coming together of Cl⁻ and H₃O⁺ from a dilute bath, whose free energy is +22 kJ/mol by ωB97M-V at 1 mol/L, from three waters round each. Its record lists a doubt.", "ωB97M-V": 82.4, "PBE0-D3(BJ)": 91.3, "r²SCAN-D4": 89.2, "LC-ωPBE-D3(BJ)": 84.7, "ωB97M-V in C-PCM": 93.6}, {"member": "Si(OH)₃–N(SiH₃)₂", "note": "Direct. Its zero leaves out the coming together of Cl⁻ and H₃O⁺ from a dilute bath, whose free energy is +22 kJ/mol by ωB97M-V at 1 mol/L, from three waters round each.", "ωB97M-V": 55.0, "PBE0-D3(BJ)": 64.6, "r²SCAN-D4": 64.2, "LC-ωPBE-D3(BJ)": 59.7, "ωB97M-V in C-PCM": 50.5}], "agreement": {"margin": 4.0, "all methods": {"on_each_member's_sign": {"agree": 2, "disagree": 0}, "on_each_pair's_order": {"agree": 1, "disagree": 0}}, "PBE0-D3(BJ) against ωB97M-V": {"on_each_member's_sign": {"agree": 2, "disagree": 0}, "on_each_pair's_order": {"agree": 1, "disagree": 0}, "mean_difference": 9.25, "mean_absolute_difference_as_percent_of_the_mean_size": 13.5, "mean_absolute_difference_in_changes_between_members_as_percent_of_their_mean_size": 2.6}, "r²SCAN-D4 against ωB97M-V": {"on_each_member's_sign": {"agree": 2, "disagree": 0}, "on_each_pair's_order": {"agree": 1, "disagree": 0}, "mean_difference": 8.0, "mean_absolute_difference_as_percent_of_the_mean_size": 11.6, "mean_absolute_difference_in_changes_between_members_as_percent_of_their_mean_size": 8.8}, "LC-ωPBE-D3(BJ) against ωB97M-V": {"on_each_member's_sign": {"agree": 2, "disagree": 0}, "on_each_pair's_order": {"agree": 1, "disagree": 0}, "mean_difference": 3.5, "mean_absolute_difference_as_percent_of_the_mean_size": 5.1, "mean_absolute_difference_in_changes_between_members_as_percent_of_their_mean_size": 8.8}, "ωB97M-V in C-PCM against ωB97M-V": {"on_each_member's_sign": {"agree": 2, "disagree": 0}, "on_each_pair's_order": {"agree": 1, "disagree": 0}, "mean_difference": 3.35, "mean_absolute_difference_as_percent_of_the_mean_size": 11.4, "mean_absolute_difference_in_changes_between_members_as_percent_of_their_mean_size": 57.3}}}, {"quantity": "the path's highest free energy above the separate reactants at 25 °C, in kJ/mol", "methods_and_checks": ["Each cluster is a free molecule, whose name gives the bond that breaks after a dash, or as atoms 1 and 2 of its SMILES, and one step's rate isn't a film's etch rate. The functionals' values are def2-TZVPD single points by PySCF 2.15.1, in SMD water unless another continuum is named, on B3LYP-D4's structures, which a learned potential proposed, and with B3LYP-D4's vibrations. Any CCSD(T) is Psi4 1.11's DLPNO, with MP2's correction to the basis limit and ωB97M-V's solvation. The separate reactants are the cluster alone, and the etchant with its waters, each at 1 mol/L but for water, which is pure. Every method's barrier is along the path whose top is the lowest found by ωB97M-V, though it may start from a minimum beside that path, and every method's highest free energy is on that same path, which needn't be the lowest by the other methods. These calculations missed their check against measurements. ωB97M-V's barriers are 13 kJ/mol (17%) off on average for molecules in water, and order 49 of 53 clearly different pairs rightly, but its differences are about as far off as the measured ones are large. Against films' etch rates it's 27 kJ/mol (30%) off for Si, Ge and their compounds, and 44 (54%) too low for metals' oxides. It orders only 24 of 35 clear pairs of films rightly, and wrongly makes nitride faster than silica in dilute HF, and Ge slower than Si in H₂O₂.", "The etchant's parts start together, and the cost of bringing them together from a dilute bath is left out."], "members": [{"member": "Si(NH₂)₃–N(SiH₃)₂", "ωB97M-V": 55.7, "PBE0-D3(BJ)": 59.9, "r²SCAN-D4": 64.7, "LC-ωPBE-D3(BJ)": 54.8, "ωB97M-V in C-PCM": 62.3}, {"member": "Si(OH)₃–N(SiH₃)₂", "ωB97M-V": 55.0, "PBE0-D3(BJ)": 64.6, "r²SCAN-D4": 64.2, "LC-ωPBE-D3(BJ)": 59.7, "ωB97M-V in C-PCM": 50.5}], "agreement": {"margin": 4.0, "all methods": {"on_each_member's_sign": {"agree": 2, "disagree": 0}, "on_each_pair's_order": {"agree": 0, "disagree": 1}}, "PBE0-D3(BJ) against ωB97M-V": {"on_each_member's_sign": {"agree": 2, "disagree": 0}, "on_each_pair's_order": {"agree": 0, "disagree": 0, "too_close_to_tell": 1}, "mean_difference": 6.9, "mean_absolute_difference_as_percent_of_the_mean_size": 12.5, "mean_absolute_difference_in_changes_between_members_as_percent_of_their_mean_size": null}, "r²SCAN-D4 against ωB97M-V": {"on_each_member's_sign": {"agree": 2, "disagree": 0}, "on_each_pair's_order": {"agree": 0, "disagree": 0, "too_close_to_tell": 1}, "mean_difference": 9.1, "mean_absolute_difference_as_percent_of_the_mean_size": 16.4, "mean_absolute_difference_in_changes_between_members_as_percent_of_their_mean_size": null}, "LC-ωPBE-D3(BJ) against ωB97M-V": {"on_each_member's_sign": {"agree": 2, "disagree": 0}, "on_each_pair's_order": {"agree": 0, "disagree": 0, "too_close_to_tell": 1}, "mean_difference": 1.9, "mean_absolute_difference_as_percent_of_the_mean_size": 5.1, "mean_absolute_difference_in_changes_between_members_as_percent_of_their_mean_size": null}, "ωB97M-V in C-PCM against ωB97M-V": {"on_each_member's_sign": {"agree": 2, "disagree": 0}, "on_each_pair's_order": {"agree": 0, "disagree": 0, "too_close_to_tell": 1}, "mean_difference": 1.05, "mean_absolute_difference_as_percent_of_the_mean_size": 10.0, "mean_absolute_difference_in_changes_between_members_as_percent_of_their_mean_size": null}}}, {"quantity": "the free energy of the whole reaction with the neutral reagent, between separate molecules with no explicit water at 25 °C, in kJ/mol", "methods_and_checks": ["Each cluster is a free molecule, whose name gives the bond that breaks after a dash, or as atoms 1 and 2 of its SMILES, and one step's rate isn't a film's etch rate. The functionals' values are def2-TZVPD single points by PySCF 2.15.1, in SMD water unless another continuum is named, on B3LYP-D4's structures, which a learned potential proposed, and with B3LYP-D4's vibrations. Any CCSD(T) is Psi4 1.11's DLPNO, with MP2's correction to the basis limit and ωB97M-V's solvation. The separate reactants are the cluster alone, and the etchant with its waters, each at 1 mol/L but for water, which is pure.", "Against eight measured equilibria, ωB97M-V's net reactions are 28 kJ/mol (109%) too favourable for the four in which HF replaces a borate's OH, and 6 (47%) off on average for the rest."], "members": [{"member": "Si(NH₂)₃–N(SiH₃)₂", "ωB97M-V": -44.9, "PBE0-D3(BJ)": -46.8, "r²SCAN-D4": -48.2, "LC-ωPBE-D3(BJ)": -40.6, "CCSD(T)": -43.8, "ωB97M-V in C-PCM": -42.6}, {"member": "Si(OH)₃–N(SiH₃)₂", "ωB97M-V": -29.9, "PBE0-D3(BJ)": -32.6, "r²SCAN-D4": -33.7, "LC-ωPBE-D3(BJ)": -26.2, "CCSD(T)": -29.1, "ωB97M-V in C-PCM": -26.8}], "agreement": {"margin": 4.0, "all methods": {"on_each_member's_sign": {"agree": 2, "disagree": 0}, "on_each_pair's_order": {"agree": 1, "disagree": 0}}, "PBE0-D3(BJ) against ωB97M-V": {"on_each_member's_sign": {"agree": 2, "disagree": 0}, "on_each_pair's_order": {"agree": 1, "disagree": 0}, "mean_difference": -2.3, "mean_absolute_difference_as_percent_of_the_mean_size": 6.1, "mean_absolute_difference_in_changes_between_members_as_percent_of_their_mean_size": 5.3}, "r²SCAN-D4 against ωB97M-V": {"on_each_member's_sign": {"agree": 2, "disagree": 0}, "on_each_pair's_order": {"agree": 1, "disagree": 0}, "mean_difference": -3.55, "mean_absolute_difference_as_percent_of_the_mean_size": 9.5, "mean_absolute_difference_in_changes_between_members_as_percent_of_their_mean_size": 3.3}, "LC-ωPBE-D3(BJ) against ωB97M-V": {"on_each_member's_sign": {"agree": 2, "disagree": 0}, "on_each_pair's_order": {"agree": 1, "disagree": 0}, "mean_difference": 4.0, "mean_absolute_difference_as_percent_of_the_mean_size": 10.7, "mean_absolute_difference_in_changes_between_members_as_percent_of_their_mean_size": 4.0}, "CCSD(T) against ωB97M-V": {"on_each_member's_sign": {"agree": 2, "disagree": 0}, "on_each_pair's_order": {"agree": 1, "disagree": 0}, "mean_difference": 0.95, "mean_absolute_difference_as_percent_of_the_mean_size": 2.5, "mean_absolute_difference_in_changes_between_members_as_percent_of_their_mean_size": 2.0}, "ωB97M-V in C-PCM against ωB97M-V": {"on_each_member's_sign": {"agree": 2, "disagree": 0}, "on_each_pair's_order": {"agree": 1, "disagree": 0}, "mean_difference": 2.7, "mean_absolute_difference_as_percent_of_the_mean_size": 7.2, "mean_absolute_difference_in_changes_between_members_as_percent_of_their_mean_size": 5.3}}}]}